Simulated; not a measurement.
{"formula": "CaMnIrSi2", "space_group": "I-4m2", "property": "plasma frequency and Fermi velocity", "method": {"name": "r²SCAN", "program": "The DFT code and BoltzTraP2 26.3.1", "known_error": "In our tests on 28 metals, its plasma frequencies missed the measured ones by 13% in the median and were mostly too high, most of all in the magnets Fe and FeSn, at 1.7 and 2.6 times the measured."}, "notes": ["BoltzTraP2 interpolated the bands from 264 irreducible k-points. The sums over the Fermi surface are at 300 K, without spin–orbit coupling. The plasma frequency is Drude's, unscreened. All electrons are taken to have one mean free path λ, which isn't calculated. Correlations that make electrons heavier are left out.", "These are the figures of the magnetic order that is given, and can change much with that order.", "The remaining notes are on the crystal's structure and ground state.", "r²SCAN can give a metal moments that are too large, or that the real one lacks, and can choose the wrong order."], "values": {"plasma_frequency_eV": 3.7, "rms_fermi_velocity_1e5_m_per_s": 5.6, "resistivity_times_mean_free_path_1e-16_ohm_m2": 21.3, "lowest_plasma_frequency_eV": 3.68, "highest_plasma_frequency_eV": 3.73, "resistivity_times_mean_free_path_along_best_axis_1e-16_ohm_m2": 20.7, "resistivity_times_mean_free_path_along_worst_axis_1e-16_ohm_m2": 22.5, "spin_polarisation_of_current_percent": 38}, "structure": {"cell": {"a": 3.988, "c": 10.387}, "sites": [["Ca", "2a", 0, 0, 0], ["Mn", "2c", 0, 0.5, 0.25], ["Ir", "2d", 0, 0.5, 0.75], ["Si", "4e", 0, 0, 0.3803]], "relaxed_in": "r²SCAN", "starting_structure": "a calculated one from the Alexandria database"}, "ground_state": {"method": "r²SCAN", "program": "dft", "energy_above_hull_meV_per_atom": 0, "magnetic_order": "ferromagnetic"}, "notes_on_the_results": {"notes": ["The plasma frequency is 3.68 eV in the ab plane and 3.73 along c, with a root mean square of 3.70.", "The resistivity times λ is 20.7 × 10⁻¹⁶ Ω m² in the ab plane and 22.5 along c, with a harmonic mean of 21.3.", "The mean plasma frequency is 3.07 eV for the majority spin and 2.06 eV for the minority spin, which add in squares. In these sums the two spins have 0.15 and 0.13 states per eV and atom, with root-mean-square velocities of 6.40 and 4.53 × 10⁵ m/s. With one relaxation time, the current's spin polarisation is 38%, in favour of the majority spin."]}, "run_times": {"this_property": ["r²SCAN single point with band energies, 3 runs (5 atoms, 2,304 k-points, spin-polarised): from 16 s (bands at 89 k-points) to 25 s (bands at 320 k-points) on 16 vCPUs (AMD EPYC), summing to 62 s.", "BoltzTraP2, band interpolation and Boltzmann transport, 2 runs (5 atoms, 7 bands): 7 s (89 irreducible k-points) and 8 s (264 irreducible k-points) on 4 vCPUs (AMD EPYC).", "Together these used 18 vCPU-minutes."]}}